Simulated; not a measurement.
{"formula": "FeWO4", "space_group": "P2/c", "property": "a magnetic insulator's quasiparticle gap, and each spin's band edges", "method": {"name": "spin-polarised G₀W₀, starting from the crystal as relaxed in r²SCAN+U (U = 2.5 eV on Fe and 3 eV on W)", "program": "VASP 6.6.1; our DFT code", "settings": {"start": "HSE06"}, "as_run": ["G₀W₀ from HSE06, by VASP, on its structure and magnetic order from r²SCAN+U, with the screening's full dependence on frequency and without spin–orbit coupling or phonons. The d orbitals of Fe are filled as in the ground state, but neither HSE06 nor G₀W₀ has a U.", "The shifts are those of like states in self-consistent r²SCAN+U, at the edges' k-points and others near them in energy. That run has a U of 4 eV, starts from the collinear filling of the d orbitals, and tries no other."], "by_quantity": ["band gap, least direct gap: G₀W₀ from HSE06", "band gap: G₀W₀ from HSE06 with spin–orbit coupling"], "spin_orbit_shift_from": {"band gap": "r²SCAN+U"}, "in_general": "One step of many-body perturbation theory corrects each spin's band edges, in the ground state's magnetic order. Multiplets and phonons are left out, as is spin–orbit coupling unless named. Against 15 magnets' measured, mostly optical gaps, G₀W₀ from r²SCAN missed by 0.35 eV on average. From HSE06 it was near for Mn²⁺, and otherwise 0.8–1.8 eV too wide. In one more, nearly gapless in r²SCAN, both were far too narrow. VASP calculates every self-energy. Our own scripts extrapolate its results in mesh and basis, carry the basis's effect from state to state by a fit, interpolate between k-points, and add spin–orbit shifts from r²SCAN+U, or else PBEsol+U.", "caveats": ["In tests on several magnets, a second GW code with other pseudopotentials gave gaps up to 0.6 eV wider or narrower, which the stated numerical error doesn't cover."]}, "notes": ["G₀W₀ from HSE06, by VASP, on its structure and magnetic order from r²SCAN+U, with the screening's full dependence on frequency and without spin–orbit coupling or phonons. The d orbitals of Fe are filled as in the ground state, but neither HSE06 nor G₀W₀ has a U."], "caution": "Some of these results are doubtful; see the notes after them.", "structure": {"cell": {"a": 4.763, "b": 5.686, "c": 4.995, "beta": 90.16}, "sites": [["Fe", "2e", 0, 0.1719, 0.25], ["W", "2f", 0.5, 0.68, 0.25], ["O", "4g", 0.2456, 0.1247, 0.6069], ["O", "4g", 0.2888, 0.3911, 0.0652]], "relaxed_in": "r²SCAN+U (U = 2.5 eV on Fe and 3 eV on W)", "starting_structure": "a measured one from the Crystallography Open Database"}, "values": {"band_gap_by_G₀W₀_from_HSE06_in_eV": 2.25, "least_direct_gap_within_one_spin_by_G₀W₀_from_HSE06_in_eV": 2.27, "splitting_of_the_conduction_edge_between_the_spins_by_G₀W₀_from_HSE06_in_eV": 0, "splitting_of_the_valence_edge_between_the_spins_by_G₀W₀_from_HSE06_in_eV": 0, "edges_in_opposite_spins_by_G₀W₀_from_HSE06": false, "band_gap_of_the_HSE06_run_from_which_G₀W₀_starts_in_eV": 2.23, "margin_from_the_conduction_edge_up_to_the_lowest_empty_d_level_by_G₀W₀_from_HSE06_in_eV": 0, "band_gap_by_G₀W₀_from_HSE06_with_spin–orbit_coupling_in_eV": 2.21, "splitting_of_the_conduction_edge_between_the_spins_by_G₀W₀_from_HSE06_with_spin–orbit_coupling_in_eV": 0, "margin_from_the_conduction_edge_up_to_the_lowest_empty_d_level_by_G₀W₀_from_HSE06_with_spin–orbit_coupling_in_eV": 0}, "notes_on_the_results": {"notes": ["Band gap by G₀W₀: 2.25 eV, indirect. The least direct gap is 2.27 eV. That is in the zone of the magnetic cell, which is twice as large as the crystal's primitive cell and folds its bands. Other k-points, in another valley or along a flat band, lie so near an edge in energy that whether the gap is direct is too close to tell.", "By their charge within the atoms' spheres, the states at the top are 85% Fe d, and those at the bottom 65% W d. In these runs HSE06's own gap is 2.23 eV. The electrons' permittivity ε∞, in the RPA on HSE06's orbitals, is 4.3 on the finest mesh. The quasiparticles' weights Z are 0.72 at the top and 0.80 at the bottom.", "Convergence: meshes of 8 and 12 k-points, with the screening and the empty bands cut off at 100 eV, put the two edge states 2.27 eV apart. Extrapolating the mesh changes that by −0.01 eV, and extrapolating the basis by −0.02 eV. These steps are numerical, and only their sum is G₀W₀'s gap. The basis's effect was found by G₀W₀ from r²SCAN+U on a coarse mesh, in the chemical cell with parallel spins, with cutoffs of up to 390 eV, and carried to these states by a fit on their orbitals. The gap's numerical error is about ±0.16 eV, mostly from the basis.", "With spin–orbit coupling and the spins along c, the gap is 2.21 eV. The shifts are those of like states in self-consistent r²SCAN+U, at the edges' k-points and others near them in energy. That run has a U of 4 eV, starts from the collinear filling of the d orbitals, and tries no other."], "on_the_method": {"caveats": ["Its least direct gap is in the zone of its magnetic cell, which is larger than the crystal's primitive cell and folds its bands, so an indirect gap can appear direct.", "The gap's numerical error is about ±0.16 eV, mostly from the basis."], "uncertainty_of_the_calculation": {"band gap": "0.16 eV"}}}, "run_times": {"this_calculation": ["Our DFT code, r²SCAN+U single point with band energies (24 atoms, 150 k-points, bands at 4 k-points, spin-polarised): 38 s on 16 vCPUs (AMD EPYC)."]}}